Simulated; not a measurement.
{"formula": "LaCoSi3", "space_group": "I4mm", "property": "phonon spectrum", "method": {"name": "harmonic phonons by finite displacements in r²SCAN", "program": "The DFT code for the forces and phonopy 4.13 for the interpolation, with our own scripts for the force constants and sums", "known_error": "In our tests on crystals that r²SCAN makes metals without moments, the entropy at 298 K was typically 2% from the measured one and at worst 13% too low (13 crystals), the highest optical frequency at Γ, without any longitudinal shift, typically 4% and at worst 14% (14), and the zone's boundary wasn't tested."}, "notes": ["The force constants are from frozen waves at 10 distinct wavevectors, on a superlattice that is at least 11 Å across.", "The electrons are smeared by 0.15 eV, which weakens any anomaly that comes from the Fermi surface.", "The sums over the modes are given whether or not the crystal survives to each temperature, and leave out anharmonicity, thermal expansion and the electrons' part.", "The k-points can move a metal's low modes far: in our tests a denser mesh raised one by half in one metal, and made a large imaginary one real in another.", "An instability that the Fermi surface causes between the calculated wavevectors could be missed, as could a weak one to a uniform strain.", "The Debye temperature is that of a Debye spectrum with the same mean frequency, and can lie far from the usual one, which rests on the sound waves.", "The dispersion's lines are in the reciprocal axes of the conventional cell, and run from Γ up to the wave that doubles the primitive cell. A point with * is interpolated, which is least sure for the lowest branches, and can make a real mode imaginary.", "Wavevectors q are in the reciprocal axes of the conventional cell."], "structure": {"cell": {"a": 4.167, "c": 9.64}, "sites": [["La", "2a", 0, 0, 0], ["Co", "2a", 0, 0, 0.3429], ["Si", "2a", 0, 0, 0.5796], ["Si", "4b", 0, 0.5, 0.2435]], "relaxed_in": "r²SCAN", "starting_structure": "a calculated one from the Materials Project"}, "values": {"has_imaginary_modes": false, "highest_frequency_cm-1": 361, "optical_frequencies_at_gamma_cm-1": [147, 147, 157, 186, 186, 283, 283, 293, 325, 349, 349, 353], "frequencies_at_zone_boundary_cm-1": {"q = (0, 0, 1)": [89, 89, 131, 131, 132, 175, 175, 221, 275, 284, 284, 284, 347, 347, 353], "q = (1/2, 0, 1/2)": [100, 112, 130, 139, 155, 176, 198, 239, 255, 289, 300, 318, 331, 344, 350], "q = (1/2, 1/2, 0)": [102, 109, 118, 178, 181, 214, 226, 239, 289, 290, 311, 319, 323, 328, 360]}, "dispersion_cm-1": {"(ζ, 0, 0)": {"ζ = 0": [0, 0, 0, 147, 147, 157, 186, 186, 283, 283, 293, 325, 349, 349, 353], "ζ = 1/4*": [69, 70, 108, 143, 147, 168, 184, 211, 269, 281, 305, 322, 338, 350, 352], "ζ = 1/2": [102, 114, 132, 138, 159, 176, 200, 233, 258, 294, 301, 318, 329, 345, 350], "ζ = 3/4*": [104, 110, 114, 133, 166, 174, 202, 219, 271, 279, 286, 299, 341, 349, 350], "ζ = 1": [89, 89, 131, 131, 132, 175, 175, 221, 275, 284, 284, 284, 347, 347, 353]}, "(ζ, ζ, 0)": {"ζ = 0": [0, 0, 0, 147, 147, 157, 186, 186, 283, 283, 293, 325, 349, 349, 353], "ζ = 1/8*": [48, 49, 82, 147, 153, 156, 189, 197, 278, 278, 299, 324, 343, 347, 356], "ζ = 1/4": [82, 87, 130, 145, 167, 173, 198, 217, 276, 281, 311, 317, 333, 338, 360], "ζ = 3/8*": [99, 102, 126, 165, 178, 208, 209, 234, 282, 292, 314, 319, 325, 326, 361], "ζ = 1/2": [102, 109, 118, 178, 181, 214, 226, 239, 289, 290, 311, 319, 323, 328, 360]}, "(0, 0, ζ)": {"ζ = 0": [0, 0, 0, 147, 147, 157, 186, 186, 283, 283, 293, 325, 349, 349, 353], "ζ = 1/4*": [32, 32, 54, 145, 145, 163, 185, 185, 283, 283, 292, 320, 349, 349, 353], "ζ = 1/2": [60, 60, 98, 139, 139, 182, 182, 182, 283, 283, 289, 306, 348, 348, 353], "ζ = 3/4*": [81, 81, 124, 133, 133, 178, 178, 206, 283, 283, 286, 287, 347, 347, 353], "ζ = 1": [89, 89, 131, 131, 132, 175, 175, 221, 275, 284, 284, 284, 347, 347, 353]}}, "density_of_states": {"bin_width_cm-1": 20, "percent_of_modes": [0, 0, 1, 1, 6, 8, 5, 7, 9, 6, 6, 4, 0, 5, 11, 9, 9, 11, 1]}, "mean_frequency_cm-1": 229, "mean_frequency_by_element_cm-1": {"La": 125, "Co": 227, "Si": 264}, "debye_temperature_of_the_mean_frequency_K": 439, "widest_gap_cm-1": 16, "branch_groups": [{"branches": 8, "range_cm-1": [0, 239], "kinetic_energy_percent": {"Si": 39, "La": 36, "Co": 26}}, {"branches": 7, "range_cm-1": [255, 361], "kinetic_energy_percent": {"Si": 84, "Co": 14}}], "zero_point_energy_meV_per_atom": 42.6, "vibrational_free_energy_meV_per_atom": {"50 K": 42, "100 K": 40, "200 K": 28, "298 K": 5, "600 K": -105, "1000 K": -310}, "vibrational_entropy_J_per_K_mol_atoms": {"50 K": 1.5, "100 K": 6.7, "200 K": 17.7, "298 K": 26.2, "600 K": 42.6, "1000 K": 55.1}, "isochoric_heat_capacity_J_per_K_mol_atoms": {"50 K": 3.9, "100 K": 11.6, "200 K": 19.7, "298 K": 22.3, "600 K": 24.2, "1000 K": 24.7}, "isochoric_specific_heat_at_298_K_J_per_g_K": 0.395, "mean_on_site_force_constant_N_per_m": {"La": 147, "Co": 200, "Si": 125}, "rms_displacement_along_one_axis_at_298_K_Å": {"La": 0.069, "Co": 0.064, "Si": 0.08}, "rms_displacement_along_one_axis_at_0_K_Å": {"La": 0.033, "Co": 0.038, "Si": 0.051}, "rms_displacement_by_axis_at_298_K_Å": {"La": {"c": 0.071, "perpendicular to c": 0.068}, "Co": {"c": 0.062, "perpendicular to c": 0.065}, "Si": {"c": 0.072, "perpendicular to c": 0.083}}}, "ground_state": {"method": "r²SCAN", "program": "dft", "energy_above_hull_meV_per_atom": 0, "magnetic_order": "none"}, "notes_on_the_results": {"notes": ["The zone's boundary is listed only where a wave doubles the cell. The softest mode there has 87% of its kinetic energy on La and 12% on Si, and moves the atoms mostly perpendicular to c. La moves furthest."]}, "run_times": {"this_property": ["r²SCAN single point (5 atoms, 1,152 k-points): 17 s on 4 vCPUs (AMD EPYC).", "r²SCAN single point, 58 runs: from 10 s (5 atoms, 1,152 k-points) to 1.8 min (20 atoms, 288 k-points) on 16 vCPUs, summing to 43 min.", "phonopy, phonon spectrum and thermal properties from given force constants (5 atoms): 1 s on 4 vCPUs (Intel Xeon).", "phonopy, phonon density of states from given force constants (5 atoms): 1 s on 4 vCPUs (Intel Xeon).", "phonopy, phonon dispersion from given force constants (5 atoms): 1 s on 4 vCPUs (Intel Xeon).", "Together these used 12 vCPU-hours."]}}